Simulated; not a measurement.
{"formula": "C9H5N", "space_group": "P-1", "property": "spin–orbit splittings at the band edges", "method": {"name": "r²SCAN with spin–orbit coupling", "program": "dft", "known_error": "In our tests on 11 semiconductors with no atom heavier than tellurium, r²SCAN's split-off energies were typically 5% under the measured ones (in Carrier and Wei, arXiv:cond-mat/0403409), while its gaps are usually too narrow, and its spin splittings have had only one test against measurement (Sakano et al., arXiv:1205.3005)."}, "notes": ["The bands, and so the gap, were made self-consistent with spin–orbit coupling, with no atom moved.", "The crystal has an inversion, which with time reversal keeps every level twofold, so no band's spins are split.", "Coordinates of k are in the reciprocal axes of the conventional cell.", "The remaining notes are on the crystal's structure and ground state.", "In a crystal of molecules, the gap in r²SCAN+rVV10 was typically 35 to 45% narrower than by G₀W₀ in our tests."], "structure": {"cell": {"a": 3.731, "b": 8.783, "c": 10.18, "alpha": 104.53, "beta": 93.53, "gamma": 92.66}, "sites": [["C", "2i", 0.0221, 0.3953, 0.193], ["C", "2i", 0.058, 0.1409, 0.2995], ["C", "2i", 0.0778, 0.6029, 0.6779], ["C", "2i", 0.1492, 0.2568, 0.1136], ["C", "2i", 0.1661, 0.1264, 0.1694], ["C", "2i", 0.2596, 0.2495, 0.9823], ["C", "2i", 0.3575, 0.2424, 0.8691], ["C", "2i", 0.4263, 0.7665, 0.3668], ["C", "2i", 0.4683, 0.2361, 0.7442], ["H", "2i", -0.004, 0.501, 0.8456], ["H", "2i", 0.0688, 0.0415, 0.3448], ["H", "2i", 0.1751, 0.4965, 0.6144], ["H", "2i", 0.2645, 0.017, 0.1127], ["H", "2i", 0.3165, 0.7598, 0.4615], ["N", "2i", 0.0619, 0.727, 0.6244]], "relaxed_in": "r²SCAN+rVV10", "starting_structure": "a measured one from the Crystallography Open Database"}, "values": {"r²SCAN_gap_without_the_coupling_eV": 3.07, "r²SCAN_gap_with_the_coupling_eV": 3.07, "valence_top_at": "near k = (0.13, 0.46, −0.46)", "conduction_bottom_at": "zone-boundary point k = (0, 0.5, 0)", "valence_spin_splitting_meV": 0, "valence_spin_splitting_coefficient_α_eV_Å": 0, "conduction_spin_splitting_meV": 0, "conduction_spin_splitting_coefficient_α_eV_Å": 0}, "ground_state": {"method": "r²SCAN+rVV10", "program": "dft", "energy_above_hull_meV_per_atom": 469, "magnetic_order": "none"}, "notes_on_the_results": {"notes": ["Without the coupling, neither edge is a threefold level that lies clear of the other bands, so no split-off energy is given."]}, "run_times": {"this_property": ["r²SCAN single point, 2 runs (30 atoms): 3 s (36 k-points) and 19 s (144 k-points) on 16 vCPUs.", "r²SCAN single point with band energies, 3 runs (30 atoms, 36 k-points): from 7 s (bands at 15 k-points) to 12 s (bands at 31 k-points) on 16 vCPUs (Intel Xeon), summing to 29 s.", "r²SCAN+SOC single point with band energies (30 atoms, 36 k-points, with a search for the band edges over many further k-points): 30 s on 16 vCPUs (Intel Xeon).", "Together these used 22 vCPU-minutes."]}}